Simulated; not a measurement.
{"formula": "CsNpTeSe", "space_group": "R3m", "property": "Bader charges", "method": {"name": "r²SCAN+rVV10, with Bader's analysis of the density", "program": "our DFT code", "known_error": "In our tests on over 100 crystals, our DFT code's and VASP's mean charges of an element differed by 0.01 e in the median, and by about 0.3 e at most, in perchlorates, where our DFT code's match a calculation with all the electrons."}, "notes": ["A Bader charge is not an oxidation state: in a salt it's usually smaller, and in an alloy it also counts how the atoms share the space.", "Our own script averages the atoms' charges, and gives any maximum of the density on a bond between two like atoms of a non-metal or metalloid to those atoms.", "The values leave out spin–orbit coupling.", "The remaining notes are on the crystal's structure and ground state.", "A partly filled 5f shell has several states in r²SCAN, and a calculation can end in one that is up to 0.1 eV per atom above the lowest, with another gap and another ranking of the magnetic orders.", "The ground state's moments on neptunium are the spins alone, without the orbital moments that spin–orbit coupling brings. The real moments on neptunium, and their order, may be quite different, or they may vanish.", "r²SCAN puts the filled 5f levels of neptunium too high and the empty ones too low, so the real gap may be much wider than r²SCAN's.", "With spin–orbit coupling a gap in r²SCAN+rVV10 is usually too narrow, so it needn't be nearer the real one than the gap without.", "r²SCAN+rVV10 can choose the wrong magnetic order, or give one to a crystal that really has none."], "structure": {"cell": {"a": 4.458, "c": 26.112}, "sites": [["Cs", "3a", 0, 0, 0], ["Np", "3a", 0, 0, 0.1596], ["Te", "3a", 0, 0, 0.5633], ["Se", "3a", 0, 0, 0.7684]], "relaxed_in": "r²SCAN+rVV10", "starting_structure": "a calculated one from the Alexandria database"}, "values": {"mean_charges_e": {"Cs": 0.76, "Np": 1.74, "Te": -1.21, "Se": -1.29}, "mean_basin_volumes_Å3": {"Cs": 39.5, "Np": 23.4, "Te": 46.5, "Se": 40.0}}, "ground_state": {"method": "r²SCAN+rVV10", "program": "our DFT code", "energy_above_hull_meV_per_atom": 7, "magnetic_order": "antiferromagnetic"}, "run_times": {"this_property": ["Our DFT code, r²SCAN+rVV10 single point with Bader charges (16 atoms, 80 k-points, spin-polarised): 10 min on 16 vCPUs (Intel Xeon)."]}}